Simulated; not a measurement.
{"formula": "La2Si2O7", "space_group": "P1", "property": "point defect", "of": {"defect": "N on O's site", "site": ["O", "1a", 0.5556, 0.6257, 0.107]}, "method": {"name": "r²SCAN supercell at one k-point, searched from several starting structures in PBEsol, relaxed in VASP, given its energies by single points in our DFT code, corrected for its size, and set against HSE06's band edges", "program": "VASP 6.6.1 for the supercells' structures, with our DFT code for their energies, our DFT code for the band edges and the permittivity, and pydefect 0.10.1 for the correction", "known_error": "Twenty-four acceptors' levels were 0.26 eV from measured ones on average, and mostly too deep; formation energies were 0.5 eV off for Schottky and Frenkel pairs, nearly all in halides, and a like calculation of neutral oxygen vacancies was 0.8 eV off. All those tests but the oxygen vacancies' had VASP's energies for the supercells, and not our DFT code's. The cells weren't relaxed again in our DFT code, which would usually change the energies only slightly. A capture's relaxation and emission peak are more sensitive to that."}, "notes": ["Charges from +3 to −1 were calculated, in a supercell of 66 atoms whose images lie 9.6 Å apart. There, at one mean-value k-point, away from Γ, VASP relaxed 18 defect structures with PBEsol, and then, with r²SCAN, the best at each charge that the defect held. A relaxation stops, often at its first step in the second functional, once it is predicted to gain under 4 meV more in the first or 8 meV in the second, and that gain is counted. One that runs out of steps may have up to 50 meV left. The size correction (after Kumagai and Oba) uses a static permittivity of 11.5 to 14.9 by axis. Of three sites it is on the one that is lowest at a charge of −1, by 0.64 and 1.02 eV in PBEsol. Its other charges were started only there, and on another site its levels may differ. Of the 14 sites that O has, only three were calculated.", "The remaining notes are on the crystal's structure and ground state.", "The gap in r²SCAN is typically 20 to 30% too narrow, by our tests."], "caution": "Some of these results are doubtful; see the notes after them.", "values": {"host_band_gap_eV": 6.16, "stable_charges": null, "transition_levels": [{"charges": "+3/+2", "above_valence_band_eV": null, "below_conduction_band_eV": null}, {"charges": "+2/+1", "above_valence_band_eV": null, "below_conduction_band_eV": null}, {"charges": "+1/0", "above_valence_band_eV": null, "below_conduction_band_eV": null}, {"charges": "0/-1", "above_valence_band_eV": 2.09, "below_conduction_band_eV": 4.07}], "formation_energy_with_fermi_level_at_valence_band_top_eV": {"+3": null, "+2": null, "+1": null, "0": 2.13, "-1": 4.22}, "formation_energy_with_fermi_level_in_mid_gap_eV": 1.14, "growth_for_these_energies": {"favours_the_defect": "most", "chemical_potentials_from_elements_at_0_K_eV": {"N": -1.03, "O": -3.87}, "in_equilibrium_with": ["N₂ gas at 1000 K and 1 bar", "solid La₂SiO₅ from the Materials Project", "solid Si₃N₄ from the Materials Project"]}, "unpaired_electrons": {"+3": null, "+2": null, "+1": 0, "0": 1, "-1": 0}, "capture_of_a_carrier": {"charge_before": 0, "captures": "electron", "zero_phonon_line_eV": 4.07, "relaxation_energy_eV": 1.36, "mean_phonon_energy_meV": 75, "huang_rhys_factor": null, "classical_barrier_to_nonradiative_capture_eV": null, "emission_peak_if_radiative_eV": 2.71, "emission_width_at_300_K_eV": 0.8}}, "structure": {"cell": {"a": 6.768, "b": 6.952, "c": 6.988, "alpha": 63.68, "beta": 88.03, "gamma": 88.82}, "sites": [["La", "1a", 0, 0, 0], ["La", "1a", 0.0624, 0.5271, 0.481], ["La", "1a", 0.3081, 0.003, 0.4921], ["La", "1a", 0.5745, 0.4412, 0.8538], ["Si", "1a", 0.1111, 0.4818, 0.9661], ["Si", "1a", 0.4614, 0.8725, 0.0539], ["Si", "1a", 0.5766, 0.4371, 0.3561], ["Si", "1a", 0.8082, 0.0183, 0.497], ["O", "1a", 0.0267, 0.6077, 0.0987], ["O", "1a", 0.2397, 0.6227, 0.7421], ["O", "1a", 0.2565, 0.2794, 0.0967], ["O", "1a", 0.3138, 0.9631, 0.857], ["O", "1a", 0.3205, 0.8202, 0.2652], ["O", "1a", 0.3667, 0.3552, 0.4779], ["O", "1a", 0.5556, 0.6257, 0.107], ["O", "1a", 0.6385, 0.0407, 0.01], ["O", "1a", 0.6437, 0.8488, 0.6441], ["O", "1a", 0.6755, 0.2317, 0.3233], ["O", "1a", 0.7085, 0.5079, 0.4982], ["O", "1a", 0.9316, 0.3906, 0.874], ["O", "1a", 0.9541, 0.9165, 0.3747], ["O", "1a", 0.9636, 0.1155, 0.6073]], "relaxed_in": "r²SCAN", "starting_structure": "a guess, made by putting other elements into another crystal's structure, and relaxing or resizing it with learned potentials"}, "ground_state": {"method": "r²SCAN", "program": "our DFT code", "energy_above_hull_meV_per_atom": 18, "magnetic_order": "none"}, "notes_on_the_results": {"notes": ["Aligned by the mean electrostatic potential, HSE06's valence-band top lies 0.78 eV below r²SCAN's, and its conduction-band bottom 0.36 eV above r²SCAN's, whose gap is 5.02 eV with the supercell's settings. Unless it is said below, a deep level stays put while those edges move, so its depth changes by that edge's shift.", "The formation energies and levels are from single points in our DFT code with r²SCAN, at the same k-point, on the structures that VASP relaxed: the perfect cell's and the defect's at charges of +3, +2, +1, 0 and −1. The elements' energies are our DFT code's too, as the chemical potentials are. The structures, the spins, the orbitals that decide which states count and the relaxation that follows a capture are VASP's. So are r²SCAN's own gap and band edges above, and the energy by which the perfect crystal traps a carrier, which therefore compares only roughly with the energies here.", "At a charge of −1, it has 2 Si at 1.67 to 1.70 Å and 1 La at 2.42 Å, where O had 2 Si at 1.66 to 1.70 Å and 1 La at 2.60 Å. At a charge of 0, with one unpaired electron and 71% of the atoms' spin on one N, it has 2 Si at 1.75 Å, where O had 2 Si at 1.66 to 1.70 Å. At a charge of +2, with one unpaired electron and 88% of the atoms' spin on one N and one O, it has 1 O at 1.34 Å and 2 Si at 1.83 Å, where O had 2 Si at 1.66 to 1.70 Å, and lies 0.8 Å off the site, and one Si atom has moved 1.1 Å off its site. At a charge of +3, it has 1 O at 1.25 Å, where O had 2 Si at 1.66 to 1.70 Å (of which 2 Si are now 1.91 Å away), and lies 0.8 Å off the site, and one Si atom has moved 1.2 Å off its site.", "At a charge of 0 the defect can capture an electron from the conduction-band bottom, which frees 4.07 eV. The atoms then move, by 3.2 amu^½ Å in mass-weighted distance, and give 1.36 eV to phonons, so the emission peaks at 2.71 eV. Of that relaxation, 0.47 eV is the correction for the cell's size, mostly for the ions' polarisation beyond it. The motion and its forces are only those within the cell. By the forces that set off that motion, the phonons' mean energy is 75 meV. That makes the band 0.75 eV wide at half its height in the cold, and 0.80 eV at 300 K. The classical barrier to capture and the Huang–Rhys factor are too sensitive to the small forces that were left on the initial structure to be given. Any error in HSE06's gap passes into these energies. Stiff modes rule the phonons' mean energy, so a Huang–Rhys factor made from it would be a lower bound. In our tests in GaN, this method's emission peaks were 0.15 to 0.9 eV too low.", "Much of the conduction-band bottom lies on La, whose 4f levels r²SCAN misplaces, so the defect's levels are less sure than usual.", "The closed shell at a charge of +1 came out unstable beside a stable open one, from whose structure it wasn't started. So a lower form or spin of it may have been missed, and its energy and levels aren't settled.", "These numbers aren't settled, and are only for information. With the Fermi level at the valence-band top, the formation energy came out at 0.84 eV at a charge of +1.", "N₂ and O₂ are taken as no richer than at 1000 K and 1 bar, and all else is at 0 K. With the Fermi level near enough to the valence-band top, or less than 1.94 eV below the conduction-band bottom, its energy is below zero, so it would form until it had pushed the Fermi level back.", "By this method, the last hole at a charge of +3 is bound hardly more deeply, if at all, than one that traps itself in the perfect crystal, which gains 1.00 eV with its self-interaction avoided. So it may belong or pass to the host, and that charge may not be stable. Its structure at a charge of +1 isn't described here, and may differ by bonds that are broken or made. Only the nearest neighbours are listed, so longer bonds may be left out. HSE06 often makes so wide a gap too narrow, by a few tenths of an eV or, in the widest, by over 2 eV, so levels may lie further from one edge or both than is given, and one just inside the true gap may be missed. The edges' error also passes into the formation energies of charged states, and of those with a shallow or localised carrier.", "With two or more holes, this defect may have a lower structure than the search found, since the atoms around it can then bond or move in more ways than were tried. So the values that this is likeliest to change aren't given, and the others are for the structures that were found.", "The remaining notes are on the crystal's structure and ground state.", "The crystal lies 18 meV per atom above another structure of this formula, in space group P4_1."]}, "run_times": {"this_property": ["Our DFT code, r²SCAN single point (22 atoms, 36 k-points): 34 s on 4 vCPUs (Intel Xeon).", "Our DFT code, HSE06 single point with band energies (22 atoms, 3×3×3 k-mesh, bands at 2 k-points): 97 s on 16 vCPUs (AMD EPYC).", "Our DFT code, r²SCAN single point with band energies (22 atoms, 72 k-points, bands at 4 k-points): 18 s on 16 vCPUs (Intel Xeon).", "Our DFT code, r²SCAN DFPT Γ-point phonons, permittivity and Born charges with their ground state (22 atoms, 36 k-points, further k-points of its own for the field's response): 75 s on 16 vCPUs (AMD EPYC).", "pydefect, finite-size charge corrections, 21 runs: 2 to 4 s each on 4 vCPUs, summing to 50 s.", "Our DFT code, r²SCAN single point, 6 runs (66 atoms, 1 k-point): from 17 s to 35 s (spin-polarised) on 4 vCPUs (Intel Xeon), summing to 2.3 min.", "Its runs, timed or not, include those on the perfect crystal, and any on an element, but not those behind its hull of competing phases."]}}